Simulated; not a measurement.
{"formula": "CsRb2CrH6", "space_group": "Fm-3m", "property": "magnetic ground state among collinear orders", "method": {"name": "r²SCAN", "program": "dft", "known_error": "On insulators without a U in our tests, it told rightly whether a magnet has a net moment or is an antiferromagnet in 124 of 135, missed measured ordered moments by 0.4 μB on average, and gave an order to 9 of 22 that really have none. Its competing phases and elements may have used any of our builds. Put on one zero, their energies agreed within 0.13 meV per atom in nine of ten, but about one magnetic run in fifty ended in another state."}, "notes": ["The moments are spins alone, and a site's is that within a sphere whose radius is about 0.4 of its atom's shortest bond."], "caution": "Some of these results are doubtful; see the notes after them.", "structure": {"cell": {"a": 9.052}, "sites": [["Cs", "4a", 0, 0, 0], ["Rb", "8c", 0.25, 0.25, 0.25], ["Cr", "4b", 0.5, 0.5, 0.5], ["H", "24e", 0.3081, 0, 0]], "relaxed_in": "r²SCAN", "starting_structure": "a calculated one from the Alexandria database"}, "values": {"magnetic_order": "antiferromagnetic", "kind_of_order_is_decided_in_this_method": true, "net_moment_μB_per_formula_unit": 0.0, "site_moments_μB": {"Cr": [2.13, -2.13]}, "list_of_orders": [{"order": "the ground state's order (spins opposed in half of the Cr–Cr pairs at 6.40 Å)", "energy_meV_per_magnetic_atom": -2.3}, {"order": "spins opposed in 1/3 of the Cr–Cr pairs at 6.40 Å", "energy_meV_per_magnetic_atom": -0.9}, {"order": "spins opposed in 2/3 of the Cr–Cr pairs at 6.40 Å", "energy_meV_per_magnetic_atom": -0.6}, {"order": "parallel spins", "energy_meV_per_magnetic_atom": 0}]}, "ground_state": {"method": "r²SCAN", "program": "dft", "energy_above_hull_meV_per_atom": 35}, "notes_on_the_results": {"notes": ["By their coarse meshes of k-points, the list's energies can be several meV off.", "The crystal's relaxation began in space group Pmmn with 20 atoms in the primitive cell, and ended within 0.03 Å of the higher symmetry of space group Fm-3m.", "Spins are opposed in half of the Cr–Cr pairs at 6.40 Å and in all at 9.05 Å. The spins form alternating (1 1 −1) layers, 5.2 Å apart. With its spins parallel, the net moment is 3.00 μB per formula unit, which counts the spin outside the spheres too.", "This is the lowest state found from nine collinear starts. The list's distances and energies, per Cr, are from rougher runs with fewer k-points, on the structure relaxed from parallel spins. With the two compared states relaxed and with the full k-points, this state lies 2.3 meV per Cr below parallel spins. The list leaves out the state without moments, which lies at +2937.", "Without a U, the gap in r²SCAN of a compound with moments on an open d shell can be several times too narrow."]}}